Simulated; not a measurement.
{"material": "Zr on AlP(110)", "family": "semiconductors under one contact", "design": {"semiconductor": "AlP", "face": "(110)", "contact": "Zr"}, "name": "Zr on AlP(110)", "semiconductor": "AlP", "semiconductor_face": "(110)", "contact": "Zr", "contact_structure": "hcp", "contact_space_group": "P6_3/mmc", "spin": "none, so any magnetic order is left out", "terminating_element": null, "segregated_element": null, "method": "Periodic cells of alternating semiconductor and contact, each with two interfaces and its own orientation of the contact, which takes the strain. The learned potential PET-MAD chose each cell's endings and arrangement. Our DFT code then relaxed all but the semiconductor's middle in r²SCAN (PAW, 480 eV). A barrier joins r²SCAN's Fermi level to the bulk's HSE06 band edges through the electrostatic potential in that middle, with spin–orbit coupling in the valence edge. It and the interface energy are means of the cell's two interfaces. The interface energy is against the bulk semiconductor and the strained contact, whose strain energy is the learned potential's, at the chemical potentials given, which are in the middle of any range that is left free, and against the pure element for any added atoms. That with no reservoir has each cell at the potentials that favour it least, of those that the two crystals allow. A relaxation has settled once its forces are under 0.12 eV/Å and the next step promises under 0.03 eV, or once they are under 0.35 eV/Å and two steps have gained under 0.03 eV.", "check_against_measurements": {"summary": "The calculated electron barriers were compared with 84 published values, for cleanly laid metals and a few silicides on 16 semiconductors, and their difference between two semiconductors under one contact was 0.42 eV off (root mean square), or 0.38 eV without two partly finished cases. Diamond, SiC, GaN and ZnO were then set aside, as their barriers had been 0.6 to 1.2 eV off in separate checks of changing the contact, and on the other eleven it was 0.30 eV off, against 0.58 eV for predicting none, with barriers that were 0.16 eV too low on average, and nearly 0.4 eV on ZnS, ZnTe and CdTe. The difference between two contacts on one III–V crystal was worse than predicting none, and so was that between two nitrides or other such compounds on Si or Ge. On Ge, counting a later comparison, six of the seven contacts that were calculated under 0.35 eV measure 0.49 to 0.60. The ordered alloys, InAs, GaSb, AlSb, AlP, BP, BAs, BeTe, CdSe, the polar faces of CdS, compound contacts on any of these but Si and Ge, hole barriers, interface energies and the effect of changing the face are unchecked.", "properties": {"electron barrier": {"bar": "missed, with an error in a change of 0.42 eV, against a bar of 0.40 and 1.50 for predicting no change, once two partly finished cases are counted", "least_change_taken_as_resolved": "0.45 eV"}}, "failed": {"a barrier's change between two contacts on one III–V crystal": "an error in a change of 0.22 eV, against a bar of 0.40 and 0.17 for predicting no change", "a barrier's change between two nitrides or other such compounds on Si or Ge": "an error in a change of 0.36 eV, against a bar of 0.40 and 0.26 for predicting no change"}}, "notes": ["every interface is clean and at 0 K; the search lets the outer 3 to 4 Å of each crystal mix, which for a reactive metal can take up most or all of the contact, as that may be only 11 Å thick", "the search is short and can miss the lowest arrangement, and the barriers have no image lowering or band bending", "the k-mesh is shifted to leave out the zone's centre, so states at a band's very edge aren't sampled; a negative barrier means that the Fermi level lies in the band, and its size is rough", "VASP supplied the band edges' small steps from the k-mesh to the true extrema, and the spin–orbit shift"], "caution": "Some of these results are doubtful; see the notes after them.", "electron_barrier_eV": 0.51, "hole_barrier_eV": 1.75, "hse06_band_gap_eV": 2.26, "interface_energy_J_per_m2": -0.9, "interface_energy_with_no_reservoir_J_per_m2": -0.52, "values_are": "means over the cells", "cells_without_a_result": 0, "barrier_standard_error_eV": 0.07, "barrier_standard_error_is": "from the 0.14 eV by which such a contact's cells usually scatter", "chemical_potentials_against_the_elements_eV": {"Al": -0.75, "P": -0.75, "Zr": 0.0}, "cells": [{"contact_face": "(0001)", "contact_strains_percent": [-0.6, -2.6], "area_angstrom2": 105.9, "formula": "Al64P72Zr71", "electron_barrier_eV": 0.49, "hole_barrier_eV": 1.76, "interface_energy_J_per_m2": -1.03, "depth_of_the_deepest_atom_whose_bonding_differs_from_the_bulks_angstrom": 3.8, "k_mesh": [4, 2, 1], "largest_force_eV_per_angstrom": 0.113, "relaxation_settled": true, "thickest_mixed_layer_angstrom": 3.6, "contact_atoms": 71, "contact_atoms_over_3.6_angstrom_from_the_semiconductors": 24, "structure_from_the_learned_potential": {"lattice_angstrom": [[-7.738, 5.472, 0.0], [-3.869, -10.944, 0.0], [1.812, -5.728, 40.664]], "species": ["Zr", "Zr", "Zr", "Zr", "Zr", "Zr", "Zr", "Zr", "Zr", "Zr", "Zr", "Zr", "P", "P", "Zr", "P", "P", "Zr", "Zr", "Zr", "Zr", "Zr", "Zr", "Zr", "P", "P", "Zr", "Zr", "Zr", "Al", "Al", "Zr", "Al", "P", "Al", "P", "Al", "P", "P", "P", "Al", "P", "P", "P", "P", "P", "Al", "Al", "Al", "Al", "Al", "Al", "Al", "Al", "Al", "Al", "P", "P", "P", "P", "P", "Al", "P", "Al", "P", "Al", "P", "Al", "P", "Al", "P", "Al", "P", "Al", "P", "Al", "P", "Al", "P", "Al", "P", "Al", "P", "Al", "P", "Al", "P", "Al", "P", "Al", "P", "Al", "P", "Al", "P", "Al", "P", "Al", "P", "Al", "P", "Al", "P", "Al", "P", "Al", "P", "Al", "P", "Al", "P", "Al", "P", "Al", "P", "Al", "P", "Al", "P", "Al", "P", "Al", "P", "Al", "P", "Al", "P", "Al", "P", "Al", "P", "P", "P", "Al", "P", "P", "Al", "Al", "Al", "Al", "P", "Al", "Al", "P", "Al", "P", "Al", "Al", "P", "Zr", "P", "P", "Zr", "P", "Al", "Zr", "Zr", "Zr", "Al", "Zr", "Zr", "Zr", "Zr", "Zr", "P", "Zr", "P", "Al", "P", "P", "P", "Zr", "Zr", "Zr", "Zr", "Zr", "Zr", "Zr", "Zr", "Zr", "Zr", "Zr", "Zr", "Zr", "Zr", "Zr", "Zr", "Zr", "Zr", "Zr", "Zr", "Zr", "Zr", "Zr", "Zr", "Zr", "Zr", "Zr", "Zr", "Zr", "Zr", "Zr", "Zr", "Zr", "Zr", "Zr", "Zr"], "cartesian_positions_angstrom": [[-3.074, -3.428, -17.496], [-7.896, 3.762, -17.527], [-3.211, -6.6, -16.903], [-5.361, 2.095, -17.516], [-5.94, -4.715, -17.418], [-3.959, -9.53, -17.573], [-6.405, -7.73, -17.205], [-8.473, -2.747, -17.539], [-2.881, -0.002, -17.068], [-8.15, 0.449, -16.324], [-5.619, -1.603, -16.98], [-9.03, -5.833, -16.659], [-1.616, -2.492, -15.445], [-5.242, 0.573, -15.476], [-4.048, -4.553, -14.842], [-10.174, -3.593, -15.405], [-6.765, -5.941, -15.036], [-4.772, -7.808, -14.493], [-7.45, -3.339, -15.019], [-0.442, -0.035, -14.793], [-6.816, 2.725, -14.573], [-3.914, 2.619, -14.262], [-3.55, -1.036, -14.122], [-9.657, -1.532, -13.77], [-5.462, -2.779, -13.56], [-2.105, 1.128, -13.256], [-9.146, -5.401, -13.514], [-6.43, -0.25, -13.34], [-6.271, -5.104, -12.484], [-1.429, -1.973, -12.615], [-8.98, 1.146, -13.546], [-3.522, -3.633, -11.866], [-5.884, 2.538, -11.819], [-3.987, -6.49, -12.08], [-8.66, -3.351, -11.702], [-7.218, 4.564, -12.056], [-5.796, -8.16, -11.573], [-7.844, -6.984, -11.552], [-4.337, -1.042, -11.554], [-8.153, -1.051, -11.575], [-6.208, -2.43, -11.231], [-2.035, -3.99, -9.692], [-5.716, -4.257, -9.696], [-5.906, 1.479, -9.673], [-9.602, -4.096, -9.643], [-1.866, 1.39, -9.681], [-3.753, -5.65, -9.661], [-7.77, -5.572, -9.604], [-7.651, 5.5, -9.807], [-3.926, 0.169, -9.63], [-7.87, 0.143, -9.578], [-1.985, -2.687, -7.739], [-5.789, -2.726, -7.768], [-5.846, 2.787, -7.72], [-9.615, -2.776, -7.697], [-5.772, -8.261, -7.699], [-7.77, 4.15, -7.826], [-3.899, -1.306, -7.762], [-7.704, -6.898, -7.686], [-3.829, -6.92, -7.704], [-7.727, -1.364, -7.749], [-3.896, 0.007, -5.786], [-5.791, -4.097, -5.838], [-7.716, -5.478, -5.786], [-5.819, 1.385, -5.811], [-7.74, 5.458, -5.818], [-1.925, -4.088, -5.824], [-3.851, -5.462, -5.801], [-1.936, 1.338, -5.78], [-7.732, 0.0, -5.794], [-9.66, -4.136, -5.785], [-5.804, -8.208, -3.869], [-3.869, -1.368, -3.869], [-5.804, -2.736, -3.869], [-7.738, -6.84, -3.869], [-9.673, -2.736, -3.869], [-7.738, 4.104, -3.869], [-1.935, -2.736, -3.869], [-3.869, -6.84, -3.869], [-5.804, 2.736, -3.869], [-7.738, -1.368, -3.869], [-3.869, -5.472, -1.935], [-1.935, 1.368, -1.935], [-3.869, 0.0, -1.935], [-5.804, -4.104, -1.935], [-7.738, 0.0, -1.935], [-9.673, -4.104, -1.935], [-7.738, 5.472, -1.935], [-1.935, -4.104, -1.935], [-7.738, -5.472, -1.935], [-5.804, 1.368, -1.935], [-1.935, -2.736, 0.0], [-3.869, -6.84, 0.0], [-5.804, -8.208, 0.0], [-3.869, -1.368, 0.0], [-5.804, 2.736, 0.0], [-7.738, -1.368, 0.0], [-9.673, -2.736, 0.0], [-7.738, 4.104, 0.0], [-5.804, -2.736, 0.0], [-7.738, -6.84, 0.0], [-7.738, 5.472, 1.935], [-1.935, -4.104, 1.935], [-3.869, -5.472, 1.935], [-1.935, 1.368, 1.935], [-7.738, -5.472, 1.935], [-5.804, 1.368, 1.935], [-7.738, 0.0, 1.935], [-9.673, -4.104, 1.935], [-3.869, 0.0, 1.935], [-5.804, -4.104, 1.935], [-9.673, -2.736, 3.869], [-7.738, 4.104, 3.869], [-1.935, -2.736, 3.869], [-3.869, -6.84, 3.869], [-5.804, -2.736, 3.869], [-7.738, -6.84, 3.869], [-5.804, 2.736, 3.869], [-7.738, -1.368, 3.869], [-5.804, -8.208, 3.869], [-3.869, -1.368, 3.869], [-7.714, 0.089, 5.689], [-9.637, -4.203, 5.733], [-7.753, 5.478, 5.788], [-1.931, -4.08, 5.883], [-3.921, 0.037, 5.745], [-5.823, -4.145, 5.792], [-7.686, -5.566, 5.899], [-5.796, 1.47, 5.861], [-3.874, -5.454, 5.836], [-1.957, 1.363, 5.836], [-4.013, -1.456, 7.528], [-7.729, -1.317, 7.5], [-9.669, -2.614, 7.414], [-7.752, 4.174, 7.799], [-3.893, -6.875, 7.787], [-5.875, -8.262, 7.796], [-2.018, -2.647, 7.821], [-5.762, 2.751, 7.924], [-5.947, -2.878, 7.796], [-7.706, -6.757, 8.048], [-7.167, 0.455, 8.97], [-3.87, -10.564, 9.562], [-9.532, -3.675, 9.494], [-3.713, -0.664, 9.67], [-2.198, 1.211, 9.791], [-6.78, -4.377, 9.863], [-2.982, -6.694, 10.017], [-2.47, -2.741, 10.285], [-7.557, 3.044, 10.328], [-6.02, -0.911, 10.441], [-5.044, 2.5, 10.714], [-6.448, -7.336, 10.827], [-4.861, -5.27, 10.918], [-8.802, 0.523, 11.014], [-9.234, -5.683, 11.007], [-8.193, -2.253, 11.515], [-4.707, -2.689, 11.694], [-10.702, -3.397, 11.669], [-1.424, 0.915, 12.497], [-5.833, 0.354, 12.665], [-1.764, -2.831, 12.852], [-3.579, -6.536, 12.875], [-6.652, -4.859, 12.968], [-7.422, 4.204, 12.975], [-4.807, 3.385, 13.09], [-3.383, -0.661, 13.223], [-8.558, -0.103, 13.512], [-6.094, -7.558, 13.646], [-6.744, -2.104, 13.696], [-3.897, -4.172, 13.766], [-10.031, -4.803, 14.228], [-4.458, -2.113, 15.138], [-3.822, 1.19, 15.176], [-1.44, -0.797, 15.24], [-6.762, 2.676, 15.214], [-4.653, -8.734, 15.533], [-9.704, -1.793, 15.537], [-4.808, -5.591, 15.737], [-1.994, -4.208, 15.683], [-7.758, -6.662, 15.772], [-7.418, -3.575, 15.812], [-6.893, -0.332, 15.78], [-7.017, 4.876, 17.429], [-2.002, 0.913, 18.061], [-2.358, -2.195, 18.006], [-2.825, -5.467, 18.326], [-2.978, -8.544, 18.128], [-4.828, 2.751, 18.143], [-4.827, -0.355, 17.903], [-5.27, -3.532, 18.018], [-5.759, -6.89, 18.322], [-7.652, 1.603, 18.084], [-7.931, -1.749, 18.267], [-8.143, -5.01, 18.373], [-10.271, -4.987, 20.441], [-4.83, -8.572, 20.718], [-1.632, -0.874, 20.922], [-1.588, -4.086, 20.84], [-9.716, -1.774, 20.943], [-7.563, -6.576, 21.12], [-3.986, 1.104, 20.666], [-4.275, -2.158, 20.514], [-4.654, -5.509, 21.089], [-6.647, 3.03, 20.719], [-6.794, -0.229, 20.478], [-7.039, -3.571, 20.839]]}, "structure_relaxed_in_r2scan": {"lattice_angstrom": [[-7.738, 5.472, 0.0], [-3.869, -10.944, 0.0], [1.532, -5.814, 40.51]], "species": ["Zr", "Zr", "Zr", "Zr", "Zr", "Zr", "Zr", "Zr", "Zr", "Zr", "Zr", "Zr", "P", "P", "Zr", "P", "P", "Zr", "Zr", "Zr", "Zr", "Zr", "Zr", "Zr", "P", "P", "Zr", "Zr", "Zr", "Al", "Al", "Zr", "Al", "P", "Al", "P", "Al", "P", "P", "P", "Al", "P", "P", "P", "P", "P", "Al", "Al", "Al", "Al", "Al", "Al", "Al", "Al", "Al", "Al", "P", "P", "P", "P", "P", "Al", "P", "Al", "P", "Al", "P", "Al", "P", "Al", "P", "Al", "P", "Al", "P", "Al", "P", "Al", "P", "Al", "P", "Al", "P", "Al", "P", "Al", "P", "Al", "P", "Al", "P", "Al", "P", "Al", "P", "Al", "P", "Al", "P", "Al", "P", "Al", "P", "Al", "P", "Al", "P", "Al", "P", "Al", "P", "Al", "P", "Al", "P", "Al", "P", "Al", "P", "Al", "P", "Al", "P", "Al", "P", "Al", "P", "Al", "P", "Al", "P", "P", "P", "Al", "P", "P", "Al", "Al", "Al", "Al", "P", "Al", "Al", "P", "Al", "P", "Al", "Al", "P", "Zr", "P", "P", "Zr", "P", "Al", "Zr", "Zr", "Zr", "Al", "Zr", "Zr", "Zr", "Zr", "Zr", "P", "Zr", "P", "Al", "P", "P", "P", "Zr", "Zr", "Zr", "Zr", "Zr", "Zr", "Zr", "Zr", "Zr", "Zr", "Zr", "Zr", "Zr", "Zr", "Zr", "Zr", "Zr", "Zr", "Zr", "Zr", "Zr", "Zr", "Zr", "Zr", "Zr", "Zr", "Zr", "Zr", "Zr", "Zr", "Zr", "Zr", "Zr", "Zr", "Zr", "Zr"], "cartesian_positions_angstrom": [[-3.076, -3.338, -17.239], [-8.116, 3.907, -17.459], [-3.123, -6.467, -17.0], [-5.531, 2.084, -17.499], [-5.84, -4.707, -17.372], [-3.941, -9.534, -17.625], [-6.515, -7.62, -17.28], [-8.401, -2.83, -17.563], [-2.966, 0.35, -16.949], [-8.17, 0.495, -16.218], [-5.675, -1.518, -17.045], [-9.099, -5.82, -16.63], [-1.558, -2.515, -15.234], [-5.328, 0.585, -15.435], [-4.053, -4.663, -14.667], [-10.194, -3.569, -15.449], [-6.812, -5.922, -15.062], [-4.812, -7.819, -14.632], [-7.473, -3.299, -15.04], [-0.353, -0.048, -14.757], [-6.835, 2.668, -14.442], [-3.996, 2.66, -14.306], [-3.572, -1.078, -14.192], [-9.69, -1.579, -13.761], [-5.498, -2.79, -13.556], [-2.172, 1.114, -13.442], [-9.125, -5.33, -13.551], [-6.444, -0.284, -13.299], [-6.317, -5.118, -12.499], [-1.453, -1.997, -12.598], [-8.962, 1.084, -13.406], [-3.579, -3.591, -11.814], [-5.933, 2.534, -11.774], [-4.03, -6.478, -12.134], [-8.771, -3.374, -11.642], [-7.238, 4.57, -12.072], [-5.796, -8.2, -11.701], [-7.854, -7.021, -11.603], [-4.372, -1.031, -11.581], [-8.215, -1.091, -11.549], [-6.265, -2.437, -11.283], [-2.022, -4.003, -9.666], [-5.708, -4.227, -9.704], [-5.903, 1.451, -9.644], [-9.621, -4.147, -9.58], [-1.863, 1.404, -9.743], [-3.742, -5.619, -9.668], [-7.754, -5.574, -9.664], [-7.676, 5.474, -9.824], [-3.91, 0.165, -9.654], [-7.868, 0.131, -9.576], [-1.992, -2.693, -7.738], [-5.786, -2.734, -7.769], [-5.844, 2.793, -7.727], [-9.621, -2.78, -7.685], [-5.772, -8.266, -7.741], [-7.779, 4.143, -7.822], [-3.9, -1.3, -7.767], [-7.698, -6.892, -7.716], [-3.834, -6.921, -7.726], [-7.728, -1.372, -7.742], [-3.893, 0.01, -5.798], [-5.789, -4.101, -5.827], [-7.716, -5.484, -5.807], [-5.817, 1.392, -5.808], [-7.744, 5.457, -5.832], [-1.93, -4.09, -5.813], [-3.851, -5.472, -5.82], [-1.937, 1.348, -5.793], [-7.732, 0.004, -5.802], [-9.662, -4.138, -5.769], [-5.804, -8.208, -3.869], [-3.869, -1.368, -3.869], [-5.804, -2.736, -3.869], [-7.738, -6.84, -3.869], [-9.673, -2.736, -3.869], [-7.738, 4.104, -3.869], [-1.935, -2.736, -3.869], [-3.869, -6.84, -3.869], [-5.804, 2.736, -3.869], [-7.738, -1.368, -3.869], [-3.869, -5.472, -1.935], [-1.935, 1.368, -1.935], [-3.869, 0.0, -1.935], [-5.804, -4.104, -1.935], [-7.738, 0.0, -1.935], [-9.673, -4.104, -1.935], [-7.738, 5.472, -1.935], [-1.935, -4.104, -1.935], [-7.738, -5.472, -1.935], [-5.804, 1.368, -1.935], [-1.935, -2.736, 0.0], [-3.869, -6.84, 0.0], [-5.804, -8.208, 0.0], [-3.869, -1.368, 0.0], [-5.804, 2.736, 0.0], [-7.738, -1.368, 0.0], [-9.673, -2.736, 0.0], [-7.738, 4.104, 0.0], [-5.804, -2.736, 0.0], [-7.738, -6.84, 0.0], [-7.738, 5.472, 1.935], [-1.935, -4.104, 1.935], [-3.869, -5.472, 1.935], [-1.935, 1.368, 1.935], [-7.738, -5.472, 1.935], [-5.804, 1.368, 1.935], [-7.738, 0.0, 1.935], [-9.673, -4.104, 1.935], [-3.869, 0.0, 1.935], [-5.804, -4.104, 1.935], [-9.673, -2.736, 3.869], [-7.738, 4.104, 3.869], [-1.935, -2.736, 3.869], [-3.869, -6.84, 3.869], [-5.804, -2.736, 3.869], [-7.738, -6.84, 3.869], [-5.804, 2.736, 3.869], [-7.738, -1.368, 3.869], [-5.804, -8.208, 3.869], [-3.869, -1.368, 3.869], [-7.664, 0.072, 5.747], [-9.622, -4.201, 5.697], [-7.745, 5.486, 5.783], [-1.891, -4.108, 5.856], [-3.921, 0.033, 5.758], [-5.793, -4.092, 5.819], [-7.642, -5.521, 5.83], [-5.775, 1.501, 5.92], [-3.862, -5.446, 5.84], [-1.954, 1.347, 5.806], [-3.953, -1.532, 7.48], [-7.735, -1.328, 7.619], [-9.679, -2.649, 7.413], [-7.762, 4.195, 7.788], [-3.882, -6.879, 7.746], [-5.838, -8.229, 7.736], [-1.955, -2.717, 7.803], [-5.756, 2.866, 7.996], [-5.943, -2.852, 7.879], [-7.621, -6.686, 7.893], [-7.371, 0.477, 9.147], [-3.884, -10.549, 9.499], [-9.647, -3.741, 9.456], [-3.536, -0.634, 9.56], [-2.156, 1.276, 9.766], [-7.051, -4.686, 9.731], [-3.286, -7.142, 10.075], [-2.512, -2.76, 10.222], [-7.621, 3.126, 10.382], [-5.707, -0.604, 10.397], [-5.129, 3.034, 10.45], [-6.563, -7.322, 10.869], [-5.018, -5.266, 10.883], [-9.274, 0.418, 10.946], [-9.525, -5.35, 11.418], [-7.943, -2.086, 10.794], [-4.799, -2.743, 11.553], [-9.215, -3.109, 13.195], [-1.357, 0.986, 12.482], [-5.972, 0.256, 12.788], [-1.868, -2.959, 12.82], [-3.681, -6.644, 12.79], [-6.717, -4.823, 12.953], [-7.542, 4.212, 13.02], [-5.001, 3.248, 12.984], [-3.364, -0.664, 13.161], [-8.692, -0.421, 13.377], [-6.236, -7.606, 13.564], [-6.832, -2.155, 13.468], [-4.044, -4.255, 13.646], [-10.225, -5.14, 14.774], [-4.568, -2.183, 14.988], [-3.814, 1.219, 15.023], [-1.557, -0.964, 15.274], [-6.807, 2.531, 15.19], [-4.777, -8.749, 15.474], [-9.942, -1.786, 15.694], [-4.949, -5.572, 15.688], [-2.09, -4.294, 15.496], [-7.809, -6.702, 15.698], [-7.624, -3.569, 15.76], [-7.113, -0.533, 15.82], [-7.134, 4.653, 17.615], [-2.144, 0.81, 17.873], [-2.678, -2.456, 17.981], [-2.767, -5.637, 18.233], [-3.008, -8.764, 18.101], [-4.998, 2.615, 18.036], [-4.853, -0.438, 17.763], [-5.433, -3.484, 17.941], [-5.818, -7.252, 18.096], [-7.874, 1.641, 17.963], [-8.058, -2.083, 18.399], [-8.015, -5.219, 18.393], [-10.157, -5.04, 20.537], [-4.828, -8.691, 20.617], [-1.72, -0.912, 20.679], [-1.814, -4.089, 20.719], [-9.74, -1.8, 21.005], [-7.511, -6.735, 21.068], [-4.052, 1.029, 20.474], [-4.5, -2.049, 20.664], [-4.709, -5.606, 20.632], [-6.789, 2.992, 20.619], [-6.888, -0.16, 20.183], [-7.169, -3.784, 21.069]]}}, {"contact_face": "(0001)", "contact_strains_percent": [-2.6, -4.6], "area_angstrom2": 84.7, "formula": "Al51P56Zr60", "electron_barrier_eV": 0.51, "hole_barrier_eV": 1.75, "interface_energy_J_per_m2": -0.92, "depth_of_the_deepest_atom_whose_bonding_differs_from_the_bulks_angstrom": 3.7, "k_mesh": [6, 2, 1], "largest_force_eV_per_angstrom": 0.112, "relaxation_settled": true, "thickest_mixed_layer_angstrom": 3.0, "contact_atoms": 60, "contact_atoms_over_3.6_angstrom_from_the_semiconductors": 27, "structure_from_the_learned_potential": {"lattice_angstrom": [[0.0, 5.472, 0.0], [-15.477, 0.0, 0.0], [0.733, 2.346, 41.1]], "species": ["Zr", "Zr", "Zr", "Zr", "Zr", "Zr", "Zr", "Zr", "Zr", "Zr", "P", "P", "P", "P", "P", "Zr", "Zr", "Zr", "Zr", "Zr", "Zr", "Al", "Zr", "Zr", "P", "Zr", "P", "Al", "P", "Al", "Al", "P", "Al", "Al", "Al", "P", "Al", "P", "P", "Al", "P", "Al", "P", "Al", "P", "Al", "P", "Al", "P", "Al", "P", "Al", "P", "Al", "P", "Al", "P", "Al", "P", "Al", "P", "Al", "P", "Al", "P", "Al", "P", "Al", "P", "Al", "P", "Al", "P", "Al", "P", "Al", "P", "Al", "P", "Al", "P", "Al", "P", "Al", "P", "Al", "P", "Al", "P", "Al", "P", "Al", "P", "Al", "P", "P", "P", "P", "P", "Al", "Al", "Al", "Al", "Al", "Al", "P", "Al", "Al", "P", "P", "P", "P", "Al", "P", "P", "P", "Al", "Al", "Al", "Zr", "Al", "Zr", "Al", "Al", "P", "P", "P", "Zr", "Zr", "Zr", "Zr", "Zr", "Zr", "Zr", "P", "Zr", "Zr", "Zr", "Zr", "Zr", "Zr", "Zr", "Zr", "Zr", "Zr", "Zr", "Zr", "Zr", "Zr", "Zr", "Zr", "Zr", "Zr", "Zr", "Zr", "Zr", "Zr", "Zr", "Zr", "Zr", "Zr", "Zr", "Zr", "Zr", "Zr", "Zr", "Zr"], "cartesian_positions_angstrom": [[-13.528, 3.754, -15.308], [-5.698, 0.995, -15.02], [-15.163, 1.145, -14.992], [-12.124, 0.988, -15.129], [-7.298, 3.844, -14.876], [-9.074, 1.078, -14.891], [-10.362, 3.759, -14.992], [-2.603, 1.122, -14.665], [-4.227, 3.739, -14.668], [-0.982, 3.787, -13.731], [-6.06, 2.496, -12.915], [-14.082, 5.153, -13.033], [-8.61, 5.043, -12.813], [-11.002, 2.188, -12.907], [-3.047, 4.968, -12.496], [-13.556, 2.452, -12.591], [-11.334, 4.975, -12.395], [-5.831, 5.124, -12.032], [-3.654, 2.244, -11.898], [-8.601, 2.568, -11.938], [-0.73, 1.068, -11.769], [-6.191, 2.497, -10.423], [-14.057, 4.78, -10.401], [-11.508, 2.383, -10.275], [-14.14, 1.973, -10.062], [-2.22, 4.483, -10.047], [-2.33, 1.698, -9.682], [-7.534, 5.092, -9.793], [-9.212, 1.362, -9.552], [-4.706, 0.625, -9.462], [-10.937, 5.142, -9.675], [-0.066, 4.285, -7.957], [-13.741, 2.728, -7.814], [-5.651, 2.675, -7.748], [-9.494, 2.672, -7.621], [-3.874, 4.294, -7.787], [-1.959, 2.824, -7.623], [-7.605, 4.07, -7.656], [-11.589, 3.899, -7.761], [-11.622, -0.054, -5.844], [-13.557, 1.35, -5.88], [-7.687, -0.003, -5.772], [-9.672, 1.284, -5.758], [-3.865, 0.034, -5.767], [-5.779, 1.384, -5.773], [-0.012, -0.019, -5.863], [-1.917, 1.385, -5.791], [-9.673, 2.736, -3.869], [-11.608, 4.104, -3.869], [-5.804, 2.736, -3.869], [-7.738, 4.104, -3.869], [-1.935, 2.736, -3.869], [-3.869, 4.104, -3.869], [-13.542, 2.736, -3.869], [0.0, 4.104, -3.869], [-7.738, 0.0, -1.935], [-9.673, 1.368, -1.935], [-3.869, 0.0, -1.935], [-5.804, 1.368, -1.935], [0.0, 0.0, -1.935], [-1.935, 1.368, -1.935], [-11.608, 0.0, -1.935], [-13.542, 1.368, -1.935], [-5.804, 2.736, 0.0], [-7.738, 4.104, 0.0], [-1.935, 2.736, 0.0], [-3.869, 4.104, 0.0], [-13.542, 2.736, 0.0], [0.0, 4.104, 0.0], [-9.673, 2.736, 0.0], [-11.608, 4.104, 0.0], [-3.869, 0.0, 1.935], [-5.804, 1.368, 1.935], [0.0, 0.0, 1.935], [-1.935, 1.368, 1.935], [-11.608, 0.0, 1.935], [-13.542, 1.368, 1.935], [-7.738, 0.0, 1.935], [-9.673, 1.368, 1.935], [-1.935, 2.736, 3.869], [-3.869, 4.104, 3.869], [-13.542, 2.736, 3.869], [0.0, 4.104, 3.869], [-9.673, 2.736, 3.869], [-11.608, 4.104, 3.869], [-5.804, 2.736, 3.869], [-7.738, 4.104, 3.869], [-0.009, 0.008, 5.802], [-1.937, 1.396, 5.828], [-11.63, 0.001, 5.779], [-13.56, 1.367, 5.815], [-7.724, -0.003, 5.782], [-9.678, 1.328, 5.786], [-3.868, 0.005, 5.806], [-5.792, 1.369, 5.828], [-7.749, 4.003, 7.65], [-11.623, 4.021, 7.655], [-3.905, 4.164, 7.79], [-15.443, 4.167, 7.783], [-1.931, 2.838, 7.723], [-9.696, 2.695, 7.695], [-13.554, 2.721, 7.757], [-5.807, 2.716, 7.786], [-7.754, 5.351, 9.522], [-11.664, 5.336, 9.556], [-9.71, 1.182, 9.53], [-3.888, 5.641, 9.677], [-15.404, 5.617, 9.684], [-1.897, 1.482, 9.644], [-13.412, 1.423, 9.751], [-5.948, 1.38, 9.768], [-3.714, 4.326, 11.572], [-1.855, 2.92, 11.509], [-15.473, 4.371, 11.665], [-7.896, 4.302, 11.694], [-11.654, 4.318, 11.768], [-12.23, 1.976, 11.811], [-7.188, 1.867, 11.837], [-9.715, 0.677, 11.844], [-5.753, 4.056, 13.064], [-13.646, 4.172, 13.179], [-9.687, 3.216, 13.33], [-0.439, 0.189, 13.589], [-3.341, 5.315, 13.719], [-2.099, 1.908, 13.635], [-13.772, 1.648, 13.654], [-5.662, 1.493, 13.739], [-11.362, 0.352, 14.12], [-8.139, 0.346, 14.163], [-0.268, 2.97, 15.207], [-3.763, 2.827, 15.437], [-12.346, 3.003, 15.476], [-7.11, 2.934, 15.598], [-14.084, 5.562, 15.807], [-9.738, 1.863, 15.75], [-5.32, 5.495, 15.919], [-1.861, 0.205, 16.019], [-9.731, 4.52, 16.704], [-14.397, 2.063, 17.964], [-1.982, 2.154, 18.164], [-11.328, 1.665, 17.958], [-8.253, 1.776, 18.1], [-5.14, 2.002, 18.184], [-6.903, 4.52, 18.398], [-3.609, 4.675, 18.46], [-0.356, 4.743, 18.485], [-12.571, 4.446, 18.293], [-0.447, 0.69, 21.106], [-14.35, 3.382, 20.808], [-3.447, 0.755, 20.986], [-1.932, 3.423, 21.072], [-6.609, 0.656, 20.9], [-5.077, 3.454, 20.983], [-9.72, 0.36, 20.33], [-8.165, 3.278, 20.97], [-12.851, 0.689, 20.702], [-11.157, 3.265, 20.723], [-0.416, 4.559, 23.766], [-14.329, 1.746, 23.509], [-3.462, 4.436, 23.618], [-1.882, 1.74, 23.911], [-6.614, 4.374, 23.647], [-4.988, 1.621, 23.532], [-9.725, 4.426, 23.392], [-8.111, 1.644, 23.534], [-12.806, 4.362, 23.274], [-11.144, 1.635, 23.269]]}, "structure_relaxed_in_r2scan": {"lattice_angstrom": [[0.0, 5.472, 0.0], [-15.477, 0.0, 0.0], [1.021, 2.301, 41.149]], "species": ["Zr", "Zr", "Zr", "Zr", "Zr", "Zr", "Zr", "Zr", "Zr", "Zr", "P", "P", "P", "P", "P", "Zr", "Zr", "Zr", "Zr", "Zr", "Zr", "Al", "Zr", "Zr", "P", "Zr", "P", "Al", "P", "Al", "Al", "P", "Al", "Al", "Al", "P", "Al", "P", "P", "Al", "P", "Al", "P", "Al", "P", "Al", "P", "Al", "P", "Al", "P", "Al", "P", "Al", "P", "Al", "P", "Al", "P", "Al", "P", "Al", "P", "Al", "P", "Al", "P", "Al", "P", "Al", "P", "Al", "P", "Al", "P", "Al", "P", "Al", "P", "Al", "P", "Al", "P", "Al", "P", "Al", "P", "Al", "P", "Al", "P", "Al", "P", "Al", "P", "P", "P", "P", "P", "Al", "Al", "Al", "Al", "Al", "Al", "P", "Al", "Al", "P", "P", "P", "P", "Al", "P", "P", "P", "Al", "Al", "Al", "Zr", "Al", "Zr", "Al", "Al", "P", "P", "P", "Zr", "Zr", "Zr", "Zr", "Zr", "Zr", "Zr", "P", "Zr", "Zr", "Zr", "Zr", "Zr", "Zr", "Zr", "Zr", "Zr", "Zr", "Zr", "Zr", "Zr", "Zr", "Zr", "Zr", "Zr", "Zr", "Zr", "Zr", "Zr", "Zr", "Zr", "Zr", "Zr", "Zr", "Zr", "Zr", "Zr", "Zr", "Zr", "Zr"], "cartesian_positions_angstrom": [[-13.566, 3.753, -15.326], [-5.716, 1.045, -14.878], [-15.212, 1.258, -14.99], [-12.204, 1.042, -15.12], [-7.365, 3.959, -14.803], [-9.169, 1.161, -14.88], [-10.419, 3.818, -14.908], [-2.646, 1.196, -14.635], [-4.312, 3.806, -14.652], [-1.035, 3.838, -13.722], [-6.189, 2.559, -12.828], [-14.15, 5.233, -13.024], [-8.702, 5.194, -12.834], [-11.032, 2.2, -12.863], [-3.07, 4.995, -12.468], [-13.604, 2.555, -12.597], [-11.482, 4.976, -12.462], [-5.775, 5.077, -11.943], [-3.738, 2.286, -11.911], [-8.694, 2.867, -11.803], [-0.758, 1.128, -11.752], [-6.3, 2.264, -10.375], [-14.172, 4.679, -10.389], [-11.486, 2.254, -10.296], [-14.078, 1.857, -10.056], [-2.154, 4.458, -10.063], [-2.405, 1.695, -9.695], [-7.633, 4.944, -9.761], [-9.096, 1.423, -9.528], [-4.636, 0.564, -9.409], [-10.51, 4.972, -9.854], [-0.094, 4.256, -7.938], [-13.724, 2.734, -7.859], [-5.668, 2.681, -7.738], [-9.516, 2.661, -7.594], [-3.878, 4.271, -7.771], [-1.986, 2.79, -7.638], [-7.62, 4.046, -7.581], [-11.557, 3.96, -7.864], [-11.621, -0.067, -5.877], [-13.543, 1.369, -5.896], [-7.687, 0.019, -5.762], [-9.684, 1.28, -5.733], [-3.857, 0.021, -5.772], [-5.765, 1.378, -5.762], [-0.004, -0.009, -5.872], [-1.921, 1.379, -5.779], [-9.673, 2.736, -3.869], [-11.608, 4.104, -3.869], [-5.804, 2.736, -3.869], [-7.738, 4.104, -3.869], [-1.935, 2.736, -3.869], [-3.869, 4.104, -3.869], [-13.542, 2.736, -3.869], [0.0, 4.104, -3.869], [-7.738, 0.0, -1.935], [-9.673, 1.368, -1.935], [-3.869, 0.0, -1.935], [-5.804, 1.368, -1.935], [0.0, 0.0, -1.935], [-1.935, 1.368, -1.935], [-11.608, 0.0, -1.935], [-13.542, 1.368, -1.935], [-5.804, 2.736, 0.0], [-7.738, 4.104, 0.0], [-1.935, 2.736, 0.0], [-3.869, 4.104, 0.0], [-13.542, 2.736, 0.0], [0.0, 4.104, 0.0], [-9.673, 2.736, 0.0], [-11.608, 4.104, 0.0], [-3.869, 0.0, 1.935], [-5.804, 1.368, 1.935], [0.0, 0.0, 1.935], [-1.935, 1.368, 1.935], [-11.608, 0.0, 1.935], [-13.542, 1.368, 1.935], [-7.738, 0.0, 1.935], [-9.673, 1.368, 1.935], [-1.935, 2.736, 3.869], [-3.869, 4.104, 3.869], [-13.542, 2.736, 3.869], [0.0, 4.104, 3.869], [-9.673, 2.736, 3.869], [-11.608, 4.104, 3.869], [-5.804, 2.736, 3.869], [-7.738, 4.104, 3.869], [-0.019, 0.013, 5.813], [-1.946, 1.411, 5.84], [-11.633, 0.006, 5.782], [-13.568, 1.374, 5.813], [-7.729, 0.001, 5.788], [-9.682, 1.335, 5.777], [-3.872, 0.005, 5.821], [-5.796, 1.376, 5.826], [-7.761, 4.003, 7.643], [-11.63, 4.021, 7.64], [-3.913, 4.183, 7.814], [-15.457, 4.188, 7.799], [-1.942, 2.852, 7.758], [-9.704, 2.687, 7.702], [-13.569, 2.732, 7.763], [-5.811, 2.723, 7.793], [-7.762, 5.338, 9.527], [-11.679, 5.342, 9.538], [-9.719, 1.187, 9.526], [-3.91, 5.648, 9.733], [-15.421, 5.639, 9.72], [-1.919, 1.509, 9.685], [-13.416, 1.441, 9.746], [-5.977, 1.385, 9.756], [-3.744, 4.322, 11.626], [-1.874, 2.927, 11.586], [-15.505, 4.406, 11.705], [-7.918, 4.312, 11.692], [-11.669, 4.37, 11.751], [-12.225, 2.022, 11.803], [-7.216, 1.918, 11.81], [-9.734, 0.697, 11.833], [-5.785, 4.058, 13.133], [-13.649, 4.185, 13.163], [-9.704, 3.289, 13.417], [-0.417, 0.245, 13.628], [-3.378, 5.378, 13.763], [-2.111, 1.925, 13.709], [-13.762, 1.703, 13.649], [-5.666, 1.55, 13.781], [-11.351, 0.42, 14.103], [-8.131, 0.407, 14.107], [-0.284, 3.026, 15.285], [-3.779, 2.908, 15.53], [-12.347, 3.091, 15.504], [-7.137, 2.927, 15.712], [-13.972, 5.581, 15.819], [-9.765, 1.938, 15.747], [-5.484, 5.528, 15.907], [-1.841, 0.274, 16.054], [-9.656, 4.642, 16.606], [-14.45, 2.008, 17.943], [-1.99, 2.244, 18.185], [-11.514, 1.383, 17.815], [-8.554, 2.14, 18.279], [-5.203, 2.078, 18.26], [-6.932, 4.712, 18.464], [-3.659, 4.763, 18.327], [-0.258, 4.715, 18.358], [-12.472, 4.218, 18.44], [-0.26, 0.599, 21.075], [-14.317, 3.287, 20.838], [-3.3, 0.742, 21.084], [-1.803, 3.438, 21.032], [-6.536, 0.728, 20.956], [-4.867, 3.545, 21.0], [-9.639, 0.238, 20.228], [-7.812, 3.434, 21.254], [-12.688, 0.722, 20.754], [-10.741, 3.076, 20.664], [-0.323, 4.626, 23.864], [-14.359, 1.685, 23.752], [-3.335, 4.382, 23.729], [-1.775, 1.761, 23.924], [-6.36, 4.441, 23.84], [-4.973, 1.719, 23.599], [-9.702, 4.431, 23.402], [-8.061, 1.493, 23.576], [-12.698, 4.18, 23.243], [-11.037, 1.636, 23.324]]}}, {"contact_face": "(10-10)", "contact_strains_percent": [6.2, -4.6], "area_angstrom2": 84.7, "formula": "Al48P53Zr45", "electron_barrier_eV": 0.54, "hole_barrier_eV": 1.72, "interface_energy_J_per_m2": -0.89, "rough_electron_barriers_at_the_semiconductors_upper_and_lower_faces_from_the_field_in_its_middle_eV": [0.4, 0.68], "k_mesh": [6, 2, 1], "largest_force_eV_per_angstrom": 0.113, "relaxation_settled": true, "thickest_mixed_layer_angstrom": 2.8, "contact_atoms": 45, "contact_atoms_over_3.6_angstrom_from_the_semiconductors": 14, "structure_from_the_learned_potential": {"lattice_angstrom": [[0.0, 5.472, 0.0], [-15.477, 0.0, 0.0], [-5.379, -0.22, 36.278]], "species": ["Zr", "Zr", "Zr", "Zr", "Zr", "Zr", "Zr", "Zr", "Zr", "Zr", "P", "P", "Al", "Zr", "Zr", "Zr", "P", "P", "P", "Al", "Zr", "Zr", "P", "P", "P", "P", "Al", "Al", "Al", "Al", "Al", "Al", "Al", "Al", "P", "P", "P", "P", "Al", "P", "Al", "P", "Al", "P", "Al", "P", "Al", "P", "Al", "P", "Al", "P", "Al", "P", "Al", "P", "Al", "P", "Al", "P", "Al", "P", "Al", "P", "Al", "P", "Al", "P", "Al", "P", "Al", "P", "Al", "P", "Al", "P", "Al", "P", "Al", "P", "Al", "P", "Al", "P", "Al", "P", "Al", "P", "Al", "P", "Al", "P", "Al", "P", "P", "P", "P", "P", "Al", "Al", "Al", "Al", "Al", "P", "Al", "Al", "P", "Al", "P", "P", "Zr", "Zr", "P", "P", "P", "Zr", "Zr", "Zr", "Al", "P", "Al", "Zr", "Zr", "Zr", "Zr", "Zr", "Zr", "Zr", "Zr", "Zr", "Zr", "Zr", "Zr", "Zr", "Zr", "Zr", "Zr", "Zr", "Zr", "Zr", "Zr", "Zr", "Zr", "Zr", "Zr", "Zr"], "cartesian_positions_angstrom": [[-10.459, 2.95, -16.391], [-4.52, 1.372, -15.342], [-7.907, 1.623, -15.237], [-13.483, 1.582, -15.58], [-1.382, 1.944, -14.981], [-2.87, 4.502, -14.118], [-15.235, 4.462, -14.439], [-9.39, 4.34, -13.779], [-12.414, 4.23, -14.031], [-6.093, 4.223, -13.43], [-6.111, 1.495, -13.372], [-1.086, 6.127, -12.706], [-10.743, 1.658, -13.865], [-13.875, 1.484, -12.629], [-3.813, 1.451, -12.102], [-8.236, 1.516, -11.959], [-3.945, 4.125, -11.707], [-8.024, 4.207, -11.567], [-11.378, 5.517, -12.017], [-14.01, 4.107, -11.648], [-11.244, 2.838, -11.159], [-1.28, 3.266, -11.683], [-5.824, 1.388, -9.836], [-1.999, 1.435, -9.754], [-9.615, 1.412, -9.559], [-13.47, 1.54, -9.846], [-3.946, 5.402, -9.611], [-7.689, 5.398, -9.544], [-15.468, 5.517, -9.816], [-11.609, 0.076, -9.589], [-5.786, 2.662, -7.818], [-1.934, 2.744, -7.762], [-9.63, 2.753, -7.655], [-13.596, 2.776, -7.795], [-3.883, 4.07, -7.703], [-11.602, 4.068, -7.746], [-0.014, 4.176, -7.796], [-7.69, 4.07, -7.65], [-11.624, 0.01, -5.799], [-13.553, 1.385, -5.854], [-7.705, 0.016, -5.762], [-9.669, 1.342, -5.775], [-3.861, 0.008, -5.787], [-5.785, 1.377, -5.82], [-0.004, -0.001, -5.805], [-1.925, 1.38, -5.819], [-9.673, 2.736, -3.869], [-11.608, 4.104, -3.869], [-5.804, 2.736, -3.869], [-7.738, 4.104, -3.869], [-1.935, 2.736, -3.869], [-3.869, 4.104, -3.869], [-13.542, 2.736, -3.869], [0.0, 4.104, -3.869], [-7.738, 0.0, -1.935], [-9.673, 1.368, -1.935], [-3.869, 0.0, -1.935], [-5.804, 1.368, -1.935], [0.0, 0.0, -1.935], [-1.935, 1.368, -1.935], [-11.608, 0.0, -1.935], [-13.542, 1.368, -1.935], [-5.804, 2.736, 0.0], [-7.738, 4.104, 0.0], [-1.935, 2.736, 0.0], [-3.869, 4.104, 0.0], [-13.542, 2.736, 0.0], [0.0, 4.104, 0.0], [-9.673, 2.736, 0.0], [-11.608, 4.104, 0.0], [-3.869, 0.0, 1.935], [-5.804, 1.368, 1.935], [0.0, 0.0, 1.935], [-1.935, 1.368, 1.935], [-11.608, 0.0, 1.935], [-13.542, 1.368, 1.935], [-7.738, 0.0, 1.935], [-9.673, 1.368, 1.935], [-1.935, 2.736, 3.869], [-3.869, 4.104, 3.869], [-13.542, 2.736, 3.869], [0.0, 4.104, 3.869], [-9.673, 2.736, 3.869], [-11.608, 4.104, 3.869], [-5.804, 2.736, 3.869], [-7.738, 4.104, 3.869], [-0.011, -0.001, 5.8], [-1.942, 1.363, 5.81], [-11.623, -0.005, 5.825], [-13.548, 1.361, 5.783], [-7.727, -0.008, 5.794], [-9.668, 1.346, 5.813], [-3.878, 0.004, 5.766], [-5.814, 1.37, 5.818], [-3.891, 4.052, 7.67], [-11.616, 4.073, 7.81], [-7.713, 4.129, 7.785], [-0.022, 4.116, 7.752], [-9.662, 2.781, 7.684], [-13.59, 2.74, 7.684], [-1.916, 2.736, 7.734], [-5.808, 2.66, 7.791], [-3.773, 5.519, 9.469], [-13.493, 1.177, 9.43], [-7.891, 5.622, 9.633], [-11.464, 5.464, 9.788], [-9.729, 1.608, 9.709], [-0.023, 5.365, 9.781], [-1.903, 1.427, 9.695], [-5.762, 1.402, 9.883], [-12.051, 2.898, 10.757], [-6.057, 3.793, 11.242], [-14.652, 3.555, 11.396], [-3.442, 4.367, 11.536], [-8.606, 4.494, 11.685], [-13.551, 0.43, 11.973], [-3.53, 1.709, 11.965], [-8.904, 1.795, 12.289], [-0.685, 1.734, 11.963], [-11.465, 1.795, 13.055], [-6.079, 1.742, 13.208], [-1.216, 4.389, 13.02], [-10.764, 4.563, 13.291], [-13.661, 3.241, 13.88], [-7.635, 4.226, 14.093], [-4.646, 4.565, 13.844], [-13.075, 0.549, 14.982], [-0.853, 1.554, 14.831], [-10.112, 1.888, 15.326], [-4.072, 1.852, 15.339], [-7.113, 1.36, 15.781], [-9.175, 4.655, 16.704], [-12.136, 3.813, 16.689], [-15.32, 4.182, 16.63], [-2.67, 4.627, 16.038], [-5.824, 4.144, 16.707], [-8.348, 1.98, 18.323], [-11.4, 1.126, 18.263], [-14.277, 1.49, 17.568], [-2.013, 1.81, 17.638], [-5.165, 1.507, 18.329], [-10.208, 3.917, 19.607], [-13.249, 4.17, 19.503], [-0.779, 5.381, 19.646], [-3.602, 4.162, 19.049], [-7.049, 4.728, 19.362]]}, "structure_relaxed_in_r2scan": {"lattice_angstrom": [[0.0, 5.472, 0.0], [-15.477, 0.0, 0.0], [-5.952, -0.143, 36.229]], "species": ["Zr", "Zr", "Zr", "Zr", "Zr", "Zr", "Zr", "Zr", "Zr", "Zr", "P", "P", "Al", "Zr", "Zr", "Zr", "P", "P", "P", "Al", "Zr", "Zr", "P", "P", "P", "P", "Al", "Al", "Al", "Al", "Al", "Al", "Al", "Al", "P", "P", "P", "P", "Al", "P", "Al", "P", "Al", "P", "Al", "P", "Al", "P", "Al", "P", "Al", "P", "Al", "P", "Al", "P", "Al", "P", "Al", "P", "Al", "P", "Al", "P", "Al", "P", "Al", "P", "Al", "P", "Al", "P", "Al", "P", "Al", "P", "Al", "P", "Al", "P", "Al", "P", "Al", "P", "Al", "P", "Al", "P", "Al", "P", "Al", "P", "Al", "P", "P", "P", "P", "P", "Al", "Al", "Al", "Al", "Al", "P", "Al", "Al", "P", "Al", "P", "P", "Zr", "Zr", "P", "P", "P", "Zr", "Zr", "Zr", "Al", "P", "Al", "Zr", "Zr", "Zr", "Zr", "Zr", "Zr", "Zr", "Zr", "Zr", "Zr", "Zr", "Zr", "Zr", "Zr", "Zr", "Zr", "Zr", "Zr", "Zr", "Zr", "Zr", "Zr", "Zr", "Zr", "Zr"], "cartesian_positions_angstrom": [[-10.017, 2.899, -16.514], [-4.317, 1.472, -15.176], [-7.566, 1.663, -15.151], [-13.251, 1.633, -15.51], [-1.147, 1.717, -14.727], [-2.632, 4.407, -14.007], [-14.92, 4.192, -14.22], [-9.06, 4.403, -13.915], [-12.093, 4.23, -14.093], [-5.89, 4.156, -13.312], [-5.888, 1.458, -13.198], [-0.727, 5.848, -12.48], [-10.434, 1.703, -13.989], [-13.551, 1.487, -12.699], [-3.556, 1.465, -12.06], [-8.096, 1.495, -11.919], [-3.681, 4.112, -11.616], [-7.978, 4.124, -11.528], [-11.015, 5.696, -12.164], [-13.571, 4.029, -11.507], [-10.773, 3.062, -11.225], [-0.926, 3.118, -11.482], [-5.803, 1.347, -9.825], [-1.985, 1.39, -9.687], [-9.601, 1.363, -9.539], [-13.557, 1.583, -9.913], [-3.922, 5.37, -9.58], [-7.657, 5.363, -9.508], [-15.444, 5.484, -9.91], [-11.676, 0.083, -9.769], [-5.783, 2.632, -7.816], [-1.921, 2.755, -7.748], [-9.654, 2.767, -7.669], [-13.579, 2.795, -7.829], [-3.882, 4.053, -7.671], [-11.608, 4.123, -7.798], [-0.016, 4.18, -7.802], [-7.687, 4.038, -7.619], [-11.622, 0.004, -5.824], [-13.539, 1.403, -5.867], [-7.715, 0.02, -5.769], [-9.678, 1.355, -5.778], [-3.868, 0.01, -5.787], [-5.792, 1.374, -5.804], [0.01, 0.009, -5.821], [-1.928, 1.375, -5.812], [-9.673, 2.736, -3.869], [-11.608, 4.104, -3.869], [-5.804, 2.736, -3.869], [-7.738, 4.104, -3.869], [-1.935, 2.736, -3.869], [-3.869, 4.104, -3.869], [-13.542, 2.736, -3.869], [0.0, 4.104, -3.869], [-7.738, 0.0, -1.935], [-9.673, 1.368, -1.935], [-3.869, 0.0, -1.935], [-5.804, 1.368, -1.935], [0.0, 0.0, -1.935], [-1.935, 1.368, -1.935], [-11.608, 0.0, -1.935], [-13.542, 1.368, -1.935], [-5.804, 2.736, 0.0], [-7.738, 4.104, 0.0], [-1.935, 2.736, 0.0], [-3.869, 4.104, 0.0], [-13.542, 2.736, 0.0], [0.0, 4.104, 0.0], [-9.673, 2.736, 0.0], [-11.608, 4.104, 0.0], [-3.869, 0.0, 1.935], [-5.804, 1.368, 1.935], [0.0, 0.0, 1.935], [-1.935, 1.368, 1.935], [-11.608, 0.0, 1.935], [-13.542, 1.368, 1.935], [-7.738, 0.0, 1.935], [-9.673, 1.368, 1.935], [-1.935, 2.736, 3.869], [-3.869, 4.104, 3.869], [-13.542, 2.736, 3.869], [0.0, 4.104, 3.869], [-9.673, 2.736, 3.869], [-11.608, 4.104, 3.869], [-5.804, 2.736, 3.869], [-7.738, 4.104, 3.869], [-0.012, -0.01, 5.82], [-1.934, 1.371, 5.812], [-11.62, 0.003, 5.823], [-13.551, 1.36, 5.777], [-7.725, -0.013, 5.82], [-9.662, 1.358, 5.813], [-3.871, 0.013, 5.778], [-5.814, 1.372, 5.808], [-3.874, 4.053, 7.654], [-11.618, 4.081, 7.766], [-7.702, 4.141, 7.822], [-0.007, 4.112, 7.775], [-9.658, 2.797, 7.693], [-13.577, 2.732, 7.695], [-1.912, 2.73, 7.759], [-5.79, 2.676, 7.786], [-3.781, 5.463, 9.49], [-13.447, 1.187, 9.448], [-7.88, 5.637, 9.708], [-11.438, 5.447, 9.75], [-9.734, 1.605, 9.697], [-0.018, 5.355, 9.816], [-1.912, 1.391, 9.704], [-5.746, 1.377, 9.809], [-12.02, 2.915, 10.816], [-6.157, 3.642, 11.236], [-14.658, 3.514, 11.407], [-3.516, 4.257, 11.507], [-8.691, 4.506, 11.719], [-13.56, 0.412, 11.958], [-3.593, 1.622, 11.982], [-9.007, 1.802, 12.328], [-0.704, 1.751, 11.93], [-11.54, 1.792, 13.115], [-6.188, 1.662, 13.191], [-1.268, 4.415, 13.004], [-10.848, 4.573, 13.316], [-13.756, 3.239, 13.9], [-7.613, 4.34, 14.094], [-4.629, 4.505, 13.864], [-13.205, 0.566, 14.949], [-1.111, 1.57, 14.807], [-10.193, 1.724, 15.372], [-4.319, 1.793, 15.419], [-7.269, 1.616, 15.831], [-8.934, 4.346, 16.748], [-12.04, 4.036, 16.633], [-15.323, 4.211, 16.509], [-2.678, 4.559, 16.106], [-5.727, 4.428, 16.716], [-8.798, 1.541, 18.457], [-11.834, 1.358, 18.301], [-14.772, 1.441, 17.395], [-2.477, 1.791, 17.696], [-5.624, 1.691, 18.458], [-10.504, 4.099, 19.531], [-13.505, 4.327, 19.344], [-1.106, 5.395, 19.566], [-3.948, 4.292, 19.106], [-7.24, 4.292, 19.464]]}}, {"contact_face": "(10-11)", "contact_strains_percent": [-2.6, -4.9], "area_angstrom2": 105.9, "formula": "Al65P71Zr71", "electron_barrier_eV": 0.49, "hole_barrier_eV": 1.77, "interface_energy_J_per_m2": -0.74, "depth_of_the_deepest_atom_whose_bonding_differs_from_the_bulks_angstrom": 3.6, "k_mesh": [4, 2, 1], "largest_force_eV_per_angstrom": 0.119, "relaxation_settled": true, "thickest_mixed_layer_angstrom": 3.2, "contact_atoms": 71, "contact_atoms_over_3.6_angstrom_from_the_semiconductors": 33, "structure_from_the_learned_potential": {"lattice_angstrom": [[-7.738, 5.472, 0.0], [-3.869, -10.944, 0.0], [0.386, 5.58, 40.877]], "species": ["Zr", "Zr", "Zr", "Zr", "Zr", "Zr", "Zr", "Zr", "Zr", "Zr", "Zr", "Zr", "P", "P", "P", "P", "Zr", "Zr", "Zr", "Zr", "Zr", "Zr", "Zr", "Zr", "Zr", "Zr", "P", "P", "P", "Al", "Zr", "Al", "P", "P", "Al", "Al", "Al", "Al", "P", "P", "Al", "Al", "Al", "Al", "P", "P", "P", "Al", "P", "Al", "P", "Al", "P", "Al", "P", "Al", "P", "Al", "P", "Al", "P", "Al", "P", "Al", "P", "Al", "P", "Al", "P", "Al", "P", "Al", "P", "Al", "P", "Al", "P", "Al", "P", "Al", "P", "Al", "P", "Al", "P", "Al", "P", "Al", "P", "Al", "P", "Al", "P", "Al", "P", "Al", "P", "Al", "P", "Al", "P", "Al", "P", "Al", "P", "Al", "P", "Al", "P", "Al", "P", "Al", "P", "Al", "P", "Al", "P", "P", "P", "P", "P", "P", "Al", "Al", "Al", "Al", "Al", "Al", "Al", "Al", "Al", "P", "Al", "P", "P", "P", "P", "P", "Al", "P", "P", "P", "P", "Al", "Al", "Al", "Al", "Al", "Al", "Al", "Al", "Zr", "P", "P", "P", "Al", "P", "Zr", "P", "Zr", "Zr", "Zr", "Zr", "Zr", "Zr", "Zr", "Zr", "Zr", "Zr", "P", "P", "Zr", "Zr", "Zr", "Zr", "Zr", "Zr", "Zr", "Zr", "Zr", "Zr", "Zr", "Zr", "Zr", "Zr", "Zr", "Zr", "Zr", "Zr", "Zr", "Zr", "Zr", "Zr", "Zr", "Zr", "Zr", "Zr", "Zr", "Zr", "Zr", "Zr", "Zr", "Zr", "Zr", "Zr", "Zr", "Zr"], "cartesian_positions_angstrom": [[-3.434, -1.861, -14.935], [-8.724, 1.614, -14.825], [-7.747, -5.821, -14.861], [-10.197, -3.942, -14.767], [-6.014, -0.135, -14.497], [-4.084, 2.045, -14.687], [-5.135, -7.629, -14.354], [-3.852, -4.868, -14.618], [-6.536, -3.038, -14.627], [-1.43, 0.256, -14.652], [-6.725, 3.665, -14.154], [-9.179, -1.296, -13.69], [-5.933, -5.277, -13.093], [-9.474, -5.557, -12.762], [-2.222, -4.61, -12.36], [-6.936, -1.47, -12.296], [-3.394, 0.618, -12.061], [-1.402, -1.834, -12.297], [-4.594, -2.962, -12.132], [-7.167, 1.19, -11.974], [-7.588, -7.265, -12.004], [-3.701, -9.473, -11.916], [-7.807, -3.905, -11.805], [-4.332, -6.138, -11.332], [-9.026, -1.171, -10.451], [-6.372, 4.388, -10.432], [-5.684, -8.429, -10.551], [-3.184, -1.472, -10.487], [-5.298, 1.791, -10.161], [-8.999, 1.898, -10.034], [-5.756, -1.071, -9.954], [-1.201, -0.059, -9.899], [-9.59, -3.894, -9.799], [-5.615, -3.998, -9.741], [-7.536, -5.576, -9.605], [-3.334, -4.786, -9.016], [-3.51, 0.57, -8.953], [-5.81, -8.24, -7.985], [-7.723, -1.311, -7.932], [-7.798, 4.055, -7.95], [-5.728, 2.698, -7.848], [-2.153, -2.697, -7.666], [-9.613, -2.762, -7.722], [-5.893, -2.826, -7.614], [-7.708, -6.81, -7.651], [-4.084, -1.29, -7.543], [-3.796, -6.818, -7.802], [-3.884, 0.111, -5.69], [-5.796, -4.176, -5.75], [-7.758, -5.463, -5.74], [-5.845, 1.409, -5.86], [-7.758, 5.413, -5.883], [-1.928, -4.117, -5.781], [-3.836, -5.511, -5.795], [-1.894, 1.412, -5.893], [-7.735, -0.026, -5.871], [-9.692, -4.126, -5.815], [-5.804, -8.208, -3.869], [-3.869, -1.368, -3.869], [-5.804, -2.736, -3.869], [-7.738, -6.84, -3.869], [-9.673, -2.736, -3.869], [-7.738, 4.104, -3.869], [-1.935, -2.736, -3.869], [-3.869, -6.84, -3.869], [-5.804, 2.736, -3.869], [-7.738, -1.368, -3.869], [-3.869, -5.472, -1.935], [-1.935, 1.368, -1.935], [-3.869, 0.0, -1.935], [-5.804, -4.104, -1.935], [-7.738, 0.0, -1.935], [-9.673, -4.104, -1.935], [-7.738, 5.472, -1.935], [-1.935, -4.104, -1.935], [-7.738, -5.472, -1.935], [-5.804, 1.368, -1.935], [-1.935, -2.736, 0.0], [-3.869, -6.84, 0.0], [-5.804, -8.208, 0.0], [-3.869, -1.368, 0.0], [-5.804, 2.736, 0.0], [-7.738, -1.368, 0.0], [-9.673, -2.736, 0.0], [-7.738, 4.104, 0.0], [-5.804, -2.736, 0.0], [-7.738, -6.84, 0.0], [-7.738, 5.472, 1.935], [-1.935, -4.104, 1.935], [-3.869, -5.472, 1.935], [-1.935, 1.368, 1.935], [-7.738, -5.472, 1.935], [-5.804, 1.368, 1.935], [-7.738, 0.0, 1.935], [-9.673, -4.104, 1.935], [-3.869, 0.0, 1.935], [-5.804, -4.104, 1.935], [-9.673, -2.736, 3.869], [-7.738, 4.104, 3.869], [-1.935, -2.736, 3.869], [-3.869, -6.84, 3.869], [-5.804, -2.736, 3.869], [-7.738, -6.84, 3.869], [-5.804, 2.736, 3.869], [-7.738, -1.368, 3.869], [-5.804, -8.208, 3.869], [-3.869, -1.368, 3.869], [-7.735, -0.008, 5.8], [-9.675, -4.108, 5.812], [-7.743, 5.468, 5.803], [-1.93, -4.113, 5.802], [-3.886, -0.002, 5.793], [-5.802, -4.097, 5.834], [-7.734, -5.46, 5.784], [-5.812, 1.374, 5.814], [-3.873, -5.468, 5.791], [-1.945, 1.348, 5.797], [-7.726, -6.833, 7.708], [-3.892, -6.885, 7.7], [-3.876, -1.376, 7.73], [-7.735, -1.386, 7.745], [-7.754, 4.122, 7.766], [-5.807, 2.773, 7.725], [-1.945, -2.74, 7.722], [-5.824, -8.234, 7.72], [-9.678, -2.746, 7.743], [-5.797, -2.748, 7.79], [-7.723, -5.464, 9.618], [-7.7, 0.059, 9.611], [-3.908, 0.011, 9.632], [-3.895, -5.555, 9.625], [-1.992, -4.194, 9.611], [-7.785, 5.479, 9.716], [-5.786, 1.421, 9.663], [-9.668, -4.132, 9.699], [-1.971, 1.361, 9.686], [-5.785, -4.11, 9.783], [-7.804, -6.785, 11.556], [-2.131, -2.818, 11.489], [-7.906, 3.951, 11.524], [-7.578, -1.231, 11.563], [-3.823, -6.978, 11.566], [-3.949, -1.276, 11.611], [-9.384, -2.732, 11.583], [-5.876, -8.182, 11.578], [-5.876, 2.763, 11.62], [-5.706, -3.14, 12.014], [-4.321, -5.427, 13.293], [-7.341, -5.548, 13.502], [-2.924, -0.246, 13.512], [-8.878, -0.627, 13.553], [-5.854, -0.792, 13.62], [-2.179, -3.824, 13.688], [-5.935, 1.846, 13.795], [-8.245, -3.29, 13.908], [-8.329, 3.819, 13.852], [-5.932, -8.983, 13.824], [-3.152, -8.262, 14.081], [-10.543, -5.338, 14.336], [-5.781, -3.656, 15.009], [-5.718, -6.973, 15.452], [-7.854, 1.176, 15.483], [-4.184, 1.285, 15.641], [-2.972, -2.086, 15.64], [-3.021, -5.385, 15.799], [-1.06, 0.506, 15.861], [-8.72, -4.848, 16.097], [-6.458, 3.583, 15.944], [-8.236, -1.798, 16.066], [-5.527, -1.032, 16.261], [-7.823, -7.256, 16.748], [-3.584, -7.759, 17.619], [-0.99, -2.661, 18.126], [-6.284, -5.521, 18.141], [-3.458, -0.616, 18.253], [-6.215, 0.924, 18.202], [-6.265, -8.747, 18.373], [-8.986, -3.722, 18.906], [-3.808, -3.696, 18.392], [-6.416, -2.19, 18.508], [-9.09, -0.271, 18.612], [-11.526, -5.431, 18.679], [-8.969, -7.075, 18.964], [-1.845, -0.584, 21.113], [-3.9, -6.022, 20.447], [-7.156, 3.085, 20.936], [-9.051, -2.168, 21.309], [-4.348, 1.36, 20.795], [-6.378, -4.084, 20.961], [-4.102, -9.004, 21.02], [-2.148, -3.713, 21.153], [-9.389, -5.287, 21.446], [-7.183, 0.039, 21.097], [-6.639, -7.093, 21.113], [-4.601, -1.71, 21.103], [-7.619, 5.008, 23.919], [-9.565, -0.354, 23.759], [-5.043, 3.289, 23.418], [-6.844, -2.119, 23.507], [-2.362, 1.584, 23.422], [-4.346, -3.873, 23.471], [-9.84, -3.407, 23.943], [-7.877, 1.984, 23.669], [-7.235, -5.185, 23.739], [-5.154, 0.258, 23.62], [-4.532, -6.922, 23.505], [-2.683, -1.479, 24.049]]}, "structure_relaxed_in_r2scan": {"lattice_angstrom": [[-7.738, 5.472, 0.0], [-3.869, -10.944, 0.0], [0.314, 5.587, 40.895]], "species": ["Zr", "Zr", "Zr", "Zr", "Zr", "Zr", "Zr", "Zr", "Zr", "Zr", "Zr", "Zr", "P", "P", "P", "P", "Zr", "Zr", "Zr", "Zr", "Zr", "Zr", "Zr", "Zr", "Zr", "Zr", "P", "P", "P", "Al", "Zr", "Al", "P", "P", "Al", "Al", "Al", "Al", "P", "P", "Al", "Al", "Al", "Al", "P", "P", "P", "Al", "P", "Al", "P", "Al", "P", "Al", "P", "Al", "P", "Al", "P", "Al", "P", "Al", "P", "Al", "P", "Al", "P", "Al", "P", "Al", "P", "Al", "P", "Al", "P", "Al", "P", "Al", "P", "Al", "P", "Al", "P", "Al", "P", "Al", "P", "Al", "P", "Al", "P", "Al", "P", "Al", "P", "Al", "P", "Al", "P", "Al", "P", "Al", "P", "Al", "P", "Al", "P", "Al", "P", "Al", "P", "Al", "P", "Al", "P", "Al", "P", "P", "P", "P", "P", "P", "Al", "Al", "Al", "Al", "Al", "Al", "Al", "Al", "Al", "P", "Al", "P", "P", "P", "P", "P", "Al", "P", "P", "P", "P", "Al", "Al", "Al", "Al", "Al", "Al", "Al", "Al", "Zr", "P", "P", "P", "Al", "P", "Zr", "P", "Zr", "Zr", "Zr", "Zr", "Zr", "Zr", "Zr", "Zr", "Zr", "Zr", "P", "P", "Zr", "Zr", "Zr", "Zr", "Zr", "Zr", "Zr", "Zr", "Zr", "Zr", "Zr", "Zr", "Zr", "Zr", "Zr", "Zr", "Zr", "Zr", "Zr", "Zr", "Zr", "Zr", "Zr", "Zr", "Zr", "Zr", "Zr", "Zr", "Zr", "Zr", "Zr", "Zr", "Zr", "Zr", "Zr", "Zr"], "cartesian_positions_angstrom": [[-3.349, -2.033, -15.064], [-8.567, 1.628, -14.891], [-7.744, -5.8, -14.858], [-10.263, -3.885, -14.721], [-5.837, -0.196, -14.6], [-4.092, 2.084, -14.727], [-5.18, -7.655, -14.52], [-3.652, -5.068, -14.746], [-6.333, -3.104, -14.655], [-1.477, 0.225, -14.65], [-6.698, 3.706, -14.061], [-8.817, -1.342, -13.858], [-5.832, -5.339, -13.096], [-9.386, -5.531, -12.737], [-2.017, -4.735, -12.531], [-6.676, -1.517, -12.349], [-3.323, 0.683, -11.869], [-1.345, -1.889, -12.299], [-4.421, -3.256, -12.09], [-7.047, 1.176, -11.995], [-7.44, -7.255, -11.959], [-3.762, -9.656, -11.877], [-7.681, -3.903, -11.814], [-3.99, -6.532, -11.773], [-8.836, -1.267, -10.574], [-6.328, 4.305, -10.486], [-5.552, -8.289, -10.445], [-3.232, -1.566, -10.585], [-5.257, 1.766, -10.112], [-9.188, 1.618, -10.178], [-5.757, -1.12, -9.924], [-1.21, -0.229, -9.859], [-9.575, -3.919, -9.843], [-5.724, -3.922, -9.697], [-7.584, -5.5, -9.535], [-3.565, -5.04, -9.241], [-3.477, 0.597, -8.919], [-5.82, -8.203, -7.972], [-7.755, -1.272, -7.939], [-7.87, 4.032, -7.925], [-5.761, 2.72, -7.868], [-2.187, -2.798, -7.773], [-9.648, -2.741, -7.775], [-5.966, -2.793, -7.592], [-7.739, -6.805, -7.632], [-4.069, -1.322, -7.591], [-3.843, -6.814, -7.684], [-3.891, 0.087, -5.724], [-5.813, -4.159, -5.736], [-7.782, -5.446, -5.745], [-5.852, 1.415, -5.867], [-7.78, 5.423, -5.886], [-1.947, -4.092, -5.793], [-3.844, -5.487, -5.766], [-1.918, 1.417, -5.876], [-7.763, -0.012, -5.883], [-9.716, -4.104, -5.832], [-5.804, -8.208, -3.869], [-3.869, -1.368, -3.869], [-5.804, -2.736, -3.869], [-7.738, -6.84, -3.869], [-9.673, -2.736, -3.869], [-7.738, 4.104, -3.869], [-1.935, -2.736, -3.869], [-3.869, -6.84, -3.869], [-5.804, 2.736, -3.869], [-7.738, -1.368, -3.869], [-3.869, -5.472, -1.935], [-1.935, 1.368, -1.935], [-3.869, 0.0, -1.935], [-5.804, -4.104, -1.935], [-7.738, 0.0, -1.935], [-9.673, -4.104, -1.935], [-7.738, 5.472, -1.935], [-1.935, -4.104, -1.935], [-7.738, -5.472, -1.935], [-5.804, 1.368, -1.935], [-1.935, -2.736, 0.0], [-3.869, -6.84, 0.0], [-5.804, -8.208, 0.0], [-3.869, -1.368, 0.0], [-5.804, 2.736, 0.0], [-7.738, -1.368, 0.0], [-9.673, -2.736, 0.0], [-7.738, 4.104, 0.0], [-5.804, -2.736, 0.0], [-7.738, -6.84, 0.0], [-7.738, 5.472, 1.935], [-1.935, -4.104, 1.935], [-3.869, -5.472, 1.935], [-1.935, 1.368, 1.935], [-7.738, -5.472, 1.935], [-5.804, 1.368, 1.935], [-7.738, 0.0, 1.935], [-9.673, -4.104, 1.935], [-3.869, 0.0, 1.935], [-5.804, -4.104, 1.935], [-9.673, -2.736, 3.869], [-7.738, 4.104, 3.869], [-1.935, -2.736, 3.869], [-3.869, -6.84, 3.869], [-5.804, -2.736, 3.869], [-7.738, -6.84, 3.869], [-5.804, 2.736, 3.869], [-7.738, -1.368, 3.869], [-5.804, -8.208, 3.869], [-3.869, -1.368, 3.869], [-7.739, -0.009, 5.81], [-9.678, -4.104, 5.814], [-7.748, 5.469, 5.816], [-1.934, -4.107, 5.8], [-3.891, 0.002, 5.797], [-5.804, -4.091, 5.832], [-7.734, -5.461, 5.797], [-5.817, 1.383, 5.815], [-3.877, -5.469, 5.799], [-1.951, 1.356, 5.798], [-7.734, -6.817, 7.73], [-3.898, -6.882, 7.699], [-3.884, -1.375, 7.718], [-7.742, -1.382, 7.748], [-7.759, 4.136, 7.781], [-5.813, 2.782, 7.74], [-1.946, -2.73, 7.728], [-5.833, -8.228, 7.734], [-9.684, -2.747, 7.763], [-5.805, -2.748, 7.806], [-7.736, -5.446, 9.66], [-7.72, 0.062, 9.624], [-3.91, 0.008, 9.624], [-3.908, -5.551, 9.631], [-2.006, -4.186, 9.596], [-7.796, 5.483, 9.758], [-5.794, 1.412, 9.656], [-9.684, -4.114, 9.725], [-1.983, 1.373, 9.694], [-5.789, -4.097, 9.796], [-7.838, -6.788, 11.579], [-2.129, -2.844, 11.502], [-7.91, 3.921, 11.533], [-7.594, -1.219, 11.574], [-3.84, -6.972, 11.548], [-3.932, -1.28, 11.592], [-9.406, -2.682, 11.587], [-5.897, -8.162, 11.594], [-5.885, 2.733, 11.626], [-5.571, -3.137, 12.022], [-4.31, -5.42, 13.292], [-7.541, -5.58, 13.578], [-2.93, -0.255, 13.525], [-8.864, -0.581, 13.583], [-5.88, -0.774, 13.64], [-2.172, -3.813, 13.712], [-5.937, 1.861, 13.827], [-8.211, -3.225, 13.958], [-8.314, 3.777, 13.866], [-5.918, -8.995, 13.81], [-3.125, -8.232, 14.084], [-10.42, -5.358, 14.225], [-5.81, -3.671, 15.0], [-5.683, -6.988, 15.436], [-7.849, 1.197, 15.534], [-4.166, 1.331, 15.644], [-3.0, -2.034, 15.646], [-3.031, -5.372, 15.804], [-0.958, 0.507, 15.805], [-8.749, -4.778, 16.168], [-6.373, 3.606, 15.936], [-8.23, -1.75, 16.09], [-5.523, -0.987, 16.269], [-7.75, -7.206, 16.799], [-3.44, -7.828, 17.575], [-0.918, -2.568, 18.152], [-5.991, -5.673, 18.194], [-3.544, -0.627, 18.29], [-6.246, 0.939, 18.223], [-6.199, -8.882, 18.276], [-8.857, -3.936, 18.964], [-3.713, -3.579, 18.414], [-6.449, -2.214, 18.494], [-9.124, -0.187, 18.672], [-11.371, -5.394, 18.632], [-8.92, -7.165, 19.004], [-1.707, -0.546, 21.016], [-3.916, -5.785, 20.653], [-7.091, 2.96, 20.998], [-9.05, -2.132, 21.239], [-4.233, 1.298, 20.769], [-6.497, -4.053, 20.911], [-4.069, -8.783, 20.719], [-2.058, -3.612, 21.128], [-9.548, -5.296, 21.452], [-7.124, 0.002, 21.089], [-6.674, -7.047, 21.169], [-4.57, -1.767, 21.13], [-7.613, 5.019, 23.992], [-9.655, -0.363, 23.859], [-5.001, 3.269, 23.377], [-6.894, -2.073, 23.436], [-2.27, 1.519, 23.305], [-4.4, -3.922, 23.437], [-9.826, -3.395, 23.894], [-7.86, 1.975, 23.811], [-7.282, -5.158, 23.735], [-5.152, 0.265, 23.628], [-4.576, -6.978, 23.566], [-2.688, -1.54, 23.846]]}}], "notes_on_the_results": {"notes": ["in cells 1, 2, 3 and 4 the two interfaces together are rich in the semiconductor's anions, as the search could choose among a face's endings and add atoms; a real contact with fewer to draw on could have another barrier", "in all of its cells the two crystals have mixed, so the interface isn't abrupt: the barrier there is that of the mixed layer found, and not of the contact's own crystal and face, and the interface energy includes the heat of that reaction, as far as this thin cell and short search let it go", "the search could add or remove atoms at the chemical potentials given, as if from a reservoir, and the interface energy includes what that gained; had the two crystals been their only source, with pure elements left over, the same cells would give −0.52 J/m², or less if those elements reacted in turn"]}, "run_times": ["structure search with the learned potential PET-MAD, 6 runs (146 to 212 atoms): 708 to 1,098 s each on 16 vCPUs (AMD EPYC).", "r²SCAN relaxation in our DFT code, 4 runs (146 to 207 atoms): 293 to 1,074 s each on 16 vCPUs (AMD EPYC, Intel Xeon).", "r²SCAN single point in our DFT code (207 atoms): 1,344 s on 16 vCPUs (AMD EPYC).", "r²SCAN single point in our DFT code, 3 runs (146 to 207 atoms): 141 to 265 s each on 16 vCPUs (AMD EPYC, Intel Xeon)."]}